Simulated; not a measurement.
{"formula": "Ba2ZnWO6", "space_group": "Fm-3m", "property": "a calculation that gave no result", "of": "the paramagnet's gap, local moments and mass enhancement, from its d electrons' repulsion", "method": {"name": "DFT+DMFT, starting from the crystal as relaxed in r²SCAN", "program": "Quantum ESPRESSO 7.5", "settings": {"double_counting": "following", "bands": "pbesol", "kelvin": 600, "anion_u": true}, "in_general": "Dynamical mean-field theory solves open d shells' density–density repulsion by quantum Monte Carlo, without magnetic order, spin–orbit coupling or correlations between atoms. It starts from DFT, with a fixed U lowering anions' p levels. U is from linear response (±0.5 eV), and J 70% of the atom's. Gaps are mostly within 1 eV of measurement (Fe₂O₃'s is nearly doubled), γ within about threefold. Some Mott insulators stay metallic. This calculation starts from PBEsol's bands. In our tests its gaps on r²SCAN's and PBEsol's bands differed by up to about 0.8 eV, either way. On r²SCAN's its γ was lower in 9 of 10 metals, typically by 15%, and so further below measurement in 8. On r²SCAN's bands over a third of the high-spin oxides of Mn, Fe and Co didn't settle, and so got no values. On PBEsol's, the fluoride MnF₂'s gap is 2 to 4 eV too narrow. Quantum ESPRESSO gives the bands and U. TRIQS gives the orbitals and lattice sums, and w2dynamics the Monte Carlo, which TRIQS repeats. Our own scripts run the loop, fit the self-energy, and derive gaps, masses and γ."}, "notes": ["Its times may leave out other runs that it had begun."], "structure": {"cell": {"a": 8.126}, "sites": [["Ba", "8c", 0.25, 0.25, 0.25], ["Zn", "4a", 0, 0, 0], ["W", "4b", 0.5, 0.5, 0.5], ["O", "24e", 0.2627, 0, 0]], "relaxed_in": "r²SCAN", "starting_structure": "a calculated one from the Materials Project"}, "notes_on_the_results": {"notes": ["In PBEsol without spin, the d shell of W has under 0.25 states in the nearest 1.5 eV of the filled bands or of the empty ones. That is this method's cut-off, so it finds no open shell to correlate."]}, "run_times": {"this_calculation": ["Quantum ESPRESSO, PBEsol ground state with its orbital projections (10 atoms): 9 s on 16 vCPUs (Intel Xeon)."]}}